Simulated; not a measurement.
{"formula": "CaY2Mg6", "space_group": "P6/mmm", "property": "optical response and colour of a metal", "method": {"name": "r²SCAN", "program": "dft", "known_error": "In our tests on 21 metals, its reflectance near 633 nm missed the measured one by 4 percentage points in the median, but by 19 to 28 in copper, TiN and AuAl₂, and in an earlier test by 38 in VN."}, "notes": ["The spectrum is that of independent particles, without local fields or spin–orbit coupling. The free electrons' damping isn't calculated, but taken as 0.1 eV. The transitions between bands are smeared by 0.1 eV, and their lifetimes, which would smooth peaks and dips, are left out.", "A reflectance is a flat surface's at normal incidence, and the colour is that of its mirror reflection in daylight. They and ε are means over polarisations. The film is free-standing and has that mean ε, and the sunlight is AM1.5G. The sphere is far smaller than the wavelength, and a value for a range is a mean over photon energy.", "These are the figures of the magnetic order that is given, and can change much with that order. The plasma energy and colour can be far off if the moments are false.", "The lowest plasmon is taken as the first energy at which ε₁ rises through zero with an ε₂ under 2, or under 5 if that zero is sharp. The strongest peak of energy loss can lie far higher. Over 8 eV ε₁ often grazes zero, so the plasmon can be many eV wide, and another zero could have counted. Its energy hasn't been tested against measurement."], "caution": "The crystal's structure or ground state is in some doubt; see the notes after the results.", "structure": {"cell": {"a": 9.075, "c": 3.431}, "sites": [["Ca", "1a", 0, 0, 0], ["Y", "2c", "1/3", "2/3", 0], ["Mg", "6k", 0.337, 0, 0.5]], "relaxed_in": "r²SCAN", "starting_structure": "a calculated one from the Alexandria database"}, "values": {"unscreened_plasma_energy_of_free_electrons_eV": 4.07, "least_unscreened_plasma_energy_over_polarisations_eV": 3.6, "polarisation_of_plasmon_and_onset": "along c", "lowest_plasmon_eV": 11.15, "interband_onset_eV": null, "reflectance_percent": {"450 nm": 59, "550 nm": 60, "633 nm": 62, "650 nm": 62}, "permittivity_at_633_nm": {"ε1": -7.4, "ε2": 12}, "interband_ε2": {"0.5 eV": 84, "0.75 eV": 57, "1 eV": 32, "1.25 eV": 16, "1.5 eV": 12, "2 eV": 12, "3 eV": 6.9, "5 eV": 4.0}, "plasmonic_quality_−ε1/ε2_at_633_nm": 0.61, "colour_CIELAB": {"L*": 82, "a*": 1, "b*": 1, "C*": 2}, "sunlight_absorbed_by_an_opaque_piece_percent": 32, "daylight_through_a_10_nm_film_percent": 36, "width_of_hyperbolic_range_eV": 0.0, "absorption_of_a_small_sphere_in_water_um2_per_um3": {"400 to 700 nm": 26, "700 to 1350 nm": 6.1}, "mean_interband_ε2_from_800_to_2500_nm": 37}, "ground_state": {"method": "r²SCAN", "program": "dft", "energy_above_hull_meV_per_atom": 58, "magnetic_order": "ferromagnetic", "kind_of_order_is_decided_in_this_method": false}, "notes_on_the_results": {"notes": ["The free electrons' plasma energy is 4.07 eV (3.6 across c and 4.9 along c). The plasmon is given for light polarised along c, where the crystal conducts best. With the transitions between bands, the lowest plasmon lies at 11.15 eV, where that polarisation's ε₁ rises through zero and ε₂, with the free electrons' part, is 0.11.", "For light polarised along c, the ε₂ of the transitions between bands is already over 1 at 0.3 eV, the lowest energy that is looked at, so no onset is given. A clear window, in which it stays under 1 just above the plasmon, is looked for only where the plasmon lies under 5 eV.", "At 633 nm, by axis, ε is −4.1 + 14i across c and −14 + 9.3i along c. Depending on the polarisation, it reflects 54% across c and 76% along c, a contrast of 22 points.", "The absorption of a small sphere of it in water has no strong, clear peak between 0.5 and 5 eV, but rises to 133 μm² per μm³ by 5 eV. The sphere's plasmon needs ε₁ near −3.5 and a small ε₂.", "The remaining notes are on the crystal's structure and ground state.", "The magnetic order is undecided, since the lowest states are too close to rank with confidence. DFT often gives a metal weak moments that the real one lacks, so this one's may not be real."]}, "run_times": {"this_property": ["r²SCAN single point with independent-particle optics (9 atoms, 504 k-points, 131 bands, k·p interpolation between the k-points, spin-polarised): 2.8 min on 4 vCPUs (AMD EPYC)."]}}